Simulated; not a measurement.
{"formula": "Ca2Ni3Sn5", "space_group": "Cmc2_1", "property": "orbital make-up of the electronic states", "method": {"name": "r²SCAN, with Löwdin's projections of the states", "program": "our DFT code", "known_error": "In our tests on 61 crystals, our DFT code and VASP agreed within 0.05 eV on a centre and 1 point on a share nine times in ten, but another choice of orbitals often changes a share by 10 to 60% of itself, and typically moves a centre by 0.1 eV, or by 0.3 for an early metal's d and 0.7 for a metal's p."}, "notes": ["Our DFT code projects the states on free atoms' orbitals, made orthogonal by Löwdin's method, and our own script averages over energy, so counts and shares are approximate.", "A shell's centre is the mean energy of the middle 80% of its filled states, over all its element's atoms, and its marks are the means around their 10% and 90% points. Its count includes its share of the bonds, so a formally empty shell has one too.", "Energies are from the Fermi level, and states are counted down to −12 eV, or −17 for Sn 5s and Sn 5p. A shell may have gaps between its marks, so its centre is a mean and needn't be a level. Weight in a distant band can pull a mark far out, and the centre too.", "Densities of states are of both spins, and are converged to about 5%, except beside narrow peaks and in dips. Those at the Fermi level are averaged over about 0.1 eV, so beside a steep edge they take in its tail.", "The rest of the states lies in shells that aren't named, such as most elements' outer s, or in no orbital, as between the atoms. Most metals' empty p shells aren't projected on, so their neighbours' counts and shares take in part of that weight.", "The empty d shell of Ca is projected on for the shares, and not for the counts.", "The d shell of Ca is wide enough to take in part of the neighbours' states, so its weight at the Fermi level can be too high.", "These states are calculated without spin–orbit coupling, which would split Sn 5p."], "structure": {"cell": {"a": 4.329, "b": 26.093, "c": 7.169}, "sites": [["Ca", "4a", 0, 0.0256, 0], ["Ca", "4a", 0, 0.3276, 0.016], ["Ni", "4a", 0, 0.1076, 0.7424], ["Ni", "4a", 0, 0.2783, 0.524], ["Ni", "4a", 0, 0.4489, 0.7845], ["Sn", "4a", 0, 0.0936, 0.3812], ["Sn", "4a", 0, 0.2037, 0.8148], ["Sn", "4a", 0, 0.2121, 0.2341], ["Sn", "4a", 0, 0.3797, 0.497], ["Sn", "4a", 0, 0.4519, 0.1639]], "relaxed_in": "r²SCAN", "starting_structure": "a calculated one from the Alexandria database"}, "values": {"filled_shells": {"Ni 3d": {"electrons_per_atom": 9.0, "centre_eV": -1.8, "lower_mark_eV": -2.9, "upper_mark_eV": -1.0}, "Sn 5s": {"electrons_per_atom": 1.6, "centre_eV": -7.44, "lower_mark_eV": -9.9, "upper_mark_eV": -2.7}, "Sn 5p": {"electrons_per_atom": 3.0, "centre_eV": -3.07, "lower_mark_eV": -6.9, "upper_mark_eV": -0.7}}, "states_at_the_fermi_level_per_eV_per_atom": 0.29, "mean_states_per_eV_per_atom_in_ranges_from_the_fermi_level": {"−1.5 to 0 eV": 0.81, "−0.3 to 0 eV": 0.35, "0 to 0.3 eV": 0.27, "0 to 1.5 eV": 0.33}, "shares_at_the_fermi_level_percent": {"Sn 5p": 41, "Ni 3d": 30, "Ca 3d": 14, "Sn 5s": 7, "the rest": 8}, "states_at_the_fermi_level_per_eV_per_atom_of_its_element": {"Ca 3d": 0.2, "Ni 3d": 0.29, "Sn 5s": 0.04, "Sn 5p": 0.24}}, "ground_state": {"method": "r²SCAN", "program": "our DFT code", "energy_above_hull_meV_per_atom": 28, "magnetic_order": "none"}, "notes_on_the_results": {"notes": ["Within 1.5 eV of the Fermi level the density of states, per eV and atom and averaged over about 0.1 eV, is highest (2.03) at the lower end of that range. Within 1.5 eV of the Fermi level it is lowest (0.20) at +0.55 eV."]}, "run_times": {"this_property": ["Our DFT code, r²SCAN single point with density of states, 2 runs (20 atoms, 320 k-points, 2,025-point k-mesh for the density of states): 8.1 to 9.3 min each on 16 vCPUs (Intel Xeon).", "Of these, the runs added for the analysis of the shells (methods run: r²SCAN) used 2.5 vCPU-hours.", "Of these, the runs added for the analysis of the Fermi level (methods run: r²SCAN) used 2.2 vCPU-hours.", "A calculation may also rest on runs that weren't added for it."]}}